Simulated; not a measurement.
{"formula": "Ca3NiP2", "space_group": "Pnma", "property": "relaxed structure and formation energy", "method": {"name": "r²SCAN", "program": "dft", "known_error": "On compounds other than oxides and halides in our tests, it missed measured formation enthalpies by 0.06 eV per atom and volumes by 1.6% on average. Its competing phases and elements may have used any of our builds. Put on one zero, their energies agreed within 0.13 meV per atom in nine of ten, but about one magnetic run in fifty ended in another state."}, "notes": ["A learned potential took the relaxation's first steps, and DFT finished it. No distortion of lower symmetry was looked for, except any that an order of spins or orbitals brings, so the crystal may be unstable against one.", "The hull is built from a list of measured and predicted phases of these elements, in the same method. Most of those were relaxed by a learned potential and then loosely by DFT, which in a few left the potential's cell as it was.", "In our tests the cohesive energies of 22 transition metals missed by 0.4 eV per atom on average, and a compound carries its elements' errors in proportion.", "A label such as Ca1 counts that element's sites, in the structure's order.", "The formation energy is relative to fcc Ca, ferromagnetic fcc Ni and black P (measured enthalpies usually start from red P or else from white P, which lies higher).", "Our list of phases has no other structure of this formula, so none was compared."], "caution": "Some of these results are doubtful; see the notes after them.", "values": {"formation_energy_eV_per_atom": -1.078, "energy_above_hull_meV_per_atom": 34, "cohesive_energy_eV_per_atom": 4.02, "band_gap_eV": 0.0, "states_at_fermi_level_per_eV_per_atom": 0.12, "unenhanced_sommerfeld_coefficient_mJ_per_K2_per_mol_of_atoms": 0.29, "density_g_per_cm3": 3.11, "volume_Å3_per_atom": 21.41, "magnetic_order": "none", "dimensions_of_bonding": 3, "is_polar": false, "nearest_neighbours_Å": {"Ni–P": 2.36, "Ca–Ni": 2.81, "Ca–P": 2.87}, "neighbours": {"Ca1": "1 Ni at 2.82 Å, 5 P (2 at 3.00, 2 at 3.01 and 1 at 3.10 Å) and 5 Ca (1 at 3.63, 2 at 3.69 and 2 at 3.70 Å)", "Ca2": "2 Ni at 2.81 Å, 4 P (2 at 2.87, 1 at 2.89 and 1 at 2.99 Å) and 5 Ca (1 at 3.39, 2 at 3.65 and 2 at 3.69 Å)", "Ca3": "5 P (1 at 2.88, 2 at 2.98 and 2 at 3.03 Å), 3 Ni (1 at 2.90 and 2 at 2.99 Å) and 6 Ca at 3.39 to 3.65 Å", "Ni": "3 P (2 at 2.36 and 1 at 2.38 Å) and 6 Ca at 2.81 to 2.99 Å [NiP₃ trigonal plane]", "P1": "1 Ni at 2.38 Å and 7 Ca at 2.87 to 3.10 Å", "P2": "2 Ni at 2.36 Å (120° apart) and 7 Ca at 2.88 to 3.03 Å"}, "lowest_mixture_of_other_formulas": [{"formula": "Ca3P2", "space_group": "C2/m", "share_of_atoms": 0.833, "formation_energy_eV_per_atom": -1.334, "structure_is_from": "OQMD"}, {"formula": "Ni", "share_of_atoms": 0.167}], "energy_above_that_mixture_meV_per_atom": 34}, "structure": {"cell": {"a": 11.076, "b": 4.086, "c": 11.353}, "sites": [["Ca", "4c", 0.0597, 0.25, 0.1226], ["Ca", "4c", 0.2078, 0.25, 0.8064], ["Ca", "4c", 0.3798, 0.25, 0.0537], ["Ni", "4c", 0.1275, 0.25, 0.3621], ["P", "4c", 0.302, 0.25, 0.4843], ["P", "4c", 0.4685, 0.25, 0.8153]], "relaxed_in": "r²SCAN", "before_relaxation": {"source": "a calculated one from the Alexandria database", "space_group": "Pnma", "cell": {"a": 11.128, "b": 4.084, "c": 11.469}, "sites": [["Ca", "4c", 0.0609, 0.25, 0.1222], ["Ca", "4c", 0.2055, 0.25, 0.8063], ["Ca", "4c", 0.3803, 0.25, 0.0539], ["Ni", "4c", 0.1288, 0.25, 0.3629], ["P", "4c", 0.3023, 0.25, 0.4841], ["P", "4c", 0.4674, 0.25, 0.8148]]}}, "notes_on_the_results": {"notes": ["The states at the Fermi level are averaged over about 0.1 eV. Its bands overlap so little that this average may be what gives it most of them, so they and the Sommerfeld coefficient are only rough.", "Through its 5 P, Ca1 shares edges with 9 Ca and 1 Ni, and corners with 12 Ca (Ca–P–Ca 83 to 151°) and 5 Ni. Through its 4 P, Ca2 shares a face with 1 Ca, edges with 3 Ca and 2 Ni, and corners with 15 Ca (Ca–P–Ca 75 to 151°) and 2 Ni. Through its 5 P, Ca3 shares a face with 1 Ca, edges with 6 Ca and 3 Ni, and corners with 15 Ca (Ca–P–Ca 75 to 151°) and 2 Ni. Through its 3 P, Ni shares edges with 6 Ca, and corners with 9 Ca and 2 Ni (Ni–P–Ni 120°).", "The relaxed crystal is itself among the listed phases, one from Alexandria.", "No lower state came from starting with parallel or opposed spins.", "Any gap is under 0.05 eV, as the valence and conduction bands touch or nearly do. They are at most 0.02 eV apart.", "Its bands, in r²SCAN, touch or overlap only slightly, and that functional can close a real gap."]}, "run_times": {"relaxation_and_ground_state": ["The learned potential PET-OMat, first guess at the structure, which DFT may not use (24 atoms): 9 s on 4 vCPUs (Intel Xeon).", "r²SCAN single point, 8 runs: from 16 s (24 atoms, 108 k-points, light settings) to 4.3 min (48 atoms, 54 k-points, spin-polarised, light settings) on 4 vCPUs, summing to 11 min.", "r²SCAN single point, 4 runs (light settings): from 12 s (24 atoms, 84 k-points, spin-polarised) to 49 s (48 atoms, 54 k-points, spin-polarised) on 16 vCPUs, summing to 97 s.", "r²SCAN relaxation (24 atoms, 84 k-points, 4 steps): 2.1 min on 4 vCPUs (Intel Xeon Platinum 8259CL).", "r²SCAN single point with band energies, 2 runs (24 atoms, 90 k-points): 12 s (bands at 8 k-points) and 32 s (bands at 111 k-points) on 16 vCPUs.", "r²SCAN single point with band energies (24 atoms, 90 k-points, bands at 6 k-points): 41 s on 4 vCPUs (Intel Xeon 6975P-C).", "Together these used 93 vCPU-minutes."]}}